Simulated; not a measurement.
{"formula": "Cs2Ni3Se4", "space_group": "Fmmm", "property": "Bader charges", "method": {"name": "r²SCAN+rVV10, with Bader's analysis of the density", "program": "our DFT code", "known_error": "In our tests on over 100 crystals, our DFT code's and VASP's mean charges of an element differed by 0.01 e in the median, and by about 0.3 e at most, in perchlorates, where our DFT code's match a calculation with all the electrons."}, "notes": ["A Bader charge is not an oxidation state: in a salt it's usually smaller, and in an alloy it also counts how the atoms share the space.", "Our own script averages the atoms' charges, and gives any maximum of the density on a bond between two like atoms of a non-metal or metalloid to those atoms."], "caution": "The crystal's structure or ground state is in some doubt; see the notes after the results.", "structure": {"cell": {"a": 6.156, "b": 10.51, "c": 14.463}, "sites": [["Cs", "8i", 0, 0, 0.34], ["Ni", "4a", 0, 0, 0], ["Ni", "8e", 0.25, 0.25, 0], ["Se", "16m", 0, 0.1676, 0.1046]], "relaxed_in": "r²SCAN+rVV10", "starting_structure": "a calculated one from the Materials Project"}, "values": {"mean_charges_e": {"Cs": 0.77, "Ni": 0.34, "Se": -0.64}, "mean_basin_volumes_Å3": {"Cs": 35.6, "Ni": 14.8, "Se": 29.6}}, "ground_state": {"method": "r²SCAN+rVV10", "program": "our DFT code", "energy_above_hull_meV_per_atom": 0, "magnetic_order": "none"}, "notes_on_the_results": {"notes": ["The remaining notes are on the crystal's structure and ground state.", "At its size, the gap in r²SCAN+rVV10 is typically 20 to 40% too narrow, by our tests, and can be under half the real one."]}, "run_times": {"this_property": ["Our DFT code, r²SCAN+rVV10 single point with Bader charges (9 atoms, 192 k-points): 39 s on 4 vCPUs (AMD EPYC)."]}}